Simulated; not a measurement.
{"film": "amorphous In–Ga–Zn oxide (In:Ga:Zn = 1:3:2)", "defect": "an oxygen vacancy", "method": "Plane-wave PAW DFT in VASP 6.6.1, with the potentials In_d, Ga_d_GW, Zn, O and H, at 450 eV, in a periodic amorphous cell of about 72 metal atoms, made self-consistent at the one k-point (¼, ¼, ¼). Each run begins with a rough one in PBEsol, which in a charged cell gives a BRMIX warning, as it starts from neutral atoms. Every run is a single point at a structure that r²SCAN relaxed in our DFT code, in a cell that a learned potential had quenched. A defect's structure is a minimum from a search about one site. It needn't be the lowest there, nor its charge the stable one. The cell has one defect for about 100 O, and a uniform background cancels any charge. Its O are matched to the perfect film's by the least movement, which also names any vacant site, and a distance from the defect is from the nearest of that site and its H. The O K edge is the absorption of X-rays by one O's 1s electron, in the dipole approximation, as the mean of three polarisations. The cell is made self-consistent, without spin, with a whole 1s electron or half of one taken from that O and from the cell, in the meta-GGA r²SCAN or LAK. With that density held, the empty levels are found at four special k-points. A line's energy is its level, plus the cost in total energy of the whole hole in the same functional, plus one constant for each method, which puts crystalline ZnO's highest peak at 537.6 eV, the median of seven published spectra, which span 1.1 eV. Lines are Gaussians, 1 eV wide at half height, and there are no vibrations or excitations of a second electron. Everything is for 528 to 548 eV. The edge is where the cross-section first reaches 0.25 Mb, the mean energy is weighted by it, and a peak is a maximum that stands out by 3% of the highest. An initial-state shift is the depth of r²SCAN's 1s level with no hole, less the mean in the perfect cell. For that, the levels of the half of the atoms that lie furthest from the defect are aligned with the perfect cell's. The O is the hydroxyl's, or at a vacancy the one within 4 Å whose level the vacancy changes most, up or down. It's compared with the O at the same site of the perfect film. A film's spectrum would be the mean over all its O. The initial-state shifts aren't corrected for the charged defect's periodic images or background. In, Ga and Zn count as bonded to O within 2.65, 2.35 and 2.5 Å, and to H within 2.45, 2.2 and 2.25, and H to O within 1.3.", "film's_making": "The film is modelled by 8 cubic, periodic and stoichiometric cells of 168 atoms, with no surface and no hydrogen of their own. A learned potential cooled each from a melt, at 10 K/ps from 1,900 to 700 K, at no pressure. r²SCAN relaxed the cells to zero pressure, though a cube keeps a shear stress of about 1 GPa, and aged them: it put a vacancy (neutral, and +2) or a proton at each O, or a hydride beside each metal atom, relaxed, undid that and relaxed again, and kept any form that was over 0.04 eV lower with no O–O or metal–metal bond. A wider search can still find lower ones. A sputtered or ALD film isn't made so, and its structure may differ.", "known_errors": "At three sites in r²SCAN with a whole hole, a 3×3×3 mesh in place of the four k-points changed the cross-section by 1% on average, and moved the edge and peaks by at most 0.1 eV, though a faint peak can come or go. No larger cell was tried, and no second code has repeated a spectrum.", "lab_check": "Six measured peaks of crystalline β-Ga₂O₃, In₂O₃ and Mg(OH)₂ were compared with our nearest ones. On the scale that we had fixed beforehand, from the highest peaks of ZnO and MgO, r²SCAN's with a whole hole were 1.0 eV off on average, or 30% of the peaks' spacing, which misses our bar of 15%. That matched different peaks of MgO, so after seeing the spectra we set the scale here on ZnO alone. On it the miss is 0.5 eV (15%) with a whole hole in either functional, which is no fresh test. Half a hole does as well on the oxides, but gives no separate first peak in the hydroxide. The heights weren't checked, and we found no measured spectrum of a film like these or of a defect.", "series": "O K edges: oxygen vacancies in amorphous In–Ga–Zn oxide (In:Ga:Zn = 1:3:2)", "cell": {"name": "cell 4, site 145", "atoms_with_no_defect": "In12 Ga36 Zn24 O96", "side_Å": 12.92, "film's_density_g/cm³": 5.48}, "charge": "+2", "metals_about_the_vacant_site_in_the_perfect_film": "In2Ga", "atoms_within_4_Å_of_the_defect_or_described_below,_by_their_numbers_in_this_cell,_xyz_in_Å": "the vacant site: 0.00 0.00 0.00; O 122: -0.27 1.28 0.84; Ga 46: 1.26 0.51 1.42; Ga 16: -2.03 0.64 1.06; In 1: -0.54 2.03 -1.13; O 108: 2.42 -0.20 0.17; O 123: -0.85 -1.44 -1.78; O 113: -2.17 -1.15 0.97; O 125: -2.48 1.32 -0.58; In 4: 1.22 -1.88 -1.94; Ga 24: -2.06 -2.14 -0.58; O 158: 1.06 -0.60 2.84; O 112: 1.71 2.41 -1.28; O 148: -0.67 1.11 -2.98; Ga 38: 2.77 0.86 -1.46; O 153: 1.27 -3.04 -0.19; O 95: 1.93 -0.10 -2.75; O 116: 2.07 2.20 1.91; Ga 44: -1.46 -0.56 -3.26; O 128: -2.63 1.13 2.72", "about_this_form": ["The film doesn't go back once this defect is undone, so its changes include a lasting rearrangement."], "O": "atom 108", "is": "the most changed O within 4 Å", "neighbours_(and_how_many_O_each_metal_has)": "Ga at 1.85 Å (4 O), Ga at 1.94 Å (4 O), Ga at 1.98 Å (4 O)", "from_the_defect_Å": 2.43, "in_the_perfect_film": "Ga at 1.88 Å (4 O), Ga at 1.91 Å (4 O), Ga at 1.96 Å (5 O)", "moved_from_there_Å": 0.38, "initial-state_shift_in_r²SCAN_eV": 0.97, "of_which_the_change_from_the_perfect_film_eV": 0.87, "absorption_in_the_perfect_film": {"cross-section_in_Mb_at_every_0.5_eV_from_528_eV": {"r²SCAN, whole hole": "0.00 0.00 0.00 0.00 0.00 0.00 0.00 0.01 0.05 0.15 0.33 0.63 0.91 0.97 0.86 0.77 0.80 0.95 1.09 1.12 1.12 1.15 1.05 0.81 0.57 0.45 0.41 0.38 0.37 0.36 0.35 0.32 0.34 0.37 0.35 0.33 0.32 0.33 0.36 0.38 0.37", "r²SCAN, half a hole": "0.00 0.00 0.00 0.00 0.00 0.00 0.01 0.04 0.09 0.18 0.32 0.52 0.66 0.73 0.74 0.71 0.77 1.00 1.18 1.16 1.23 1.45 1.49 1.16 0.84 0.69 0.62 0.56 0.52 0.50 0.44 0.43 0.48 0.46 0.42 0.38 0.37 0.39 0.43 0.43 0.42", "LAK, whole hole": "0.00 0.00 0.00 0.00 0.00 0.00 0.00 0.01 0.06 0.16 0.35 0.62 0.86 0.90 0.82 0.76 0.82 0.94 1.03 1.06 1.06 1.10 1.02 0.78 0.56 0.44 0.40 0.36 0.36 0.35 0.34 0.33 0.34 0.36 0.34 0.32 0.32 0.33 0.35 0.37 0.37"}, "peaks_in_eV_(and_Mb)": {"r²SCAN, whole hole": "534.3 (0.98), 538.4 (1.15), 544.6 (0.37)", "r²SCAN, half a hole": "538.8 (1.52), 544.1 (0.48)", "LAK, whole hole": "534.3 (0.91), 538.5 (1.10), 544.5 (0.36)"}, "edge_eV": {"r²SCAN, whole hole": 532.81, "r²SCAN, half a hole": 532.78, "LAK, whole hole": 532.77}, "mean_energy_eV": {"r²SCAN, whole hole": 538.85, "r²SCAN, half a hole": 539.31, "LAK, whole hole": 538.86}}, "absorption_with_the_defect": {"cross-section_in_Mb_at_every_0.5_eV_from_528_eV": {"r²SCAN, whole hole": "0.00 0.00 0.00 0.00 0.00 0.00 0.00 0.01 0.03 0.10 0.30 0.68 1.06 1.25 1.18 1.02 0.96 0.99 1.13 1.18 1.08 0.90 0.76 0.66 0.50 0.35 0.29 0.28 0.27 0.30 0.32 0.31 0.28 0.29 0.32 0.33 0.30 0.28 0.27 0.29 0.34", "r²SCAN, half a hole": "0.00 0.00 0.00 0.00 0.00 0.00 0.00 0.01 0.05 0.13 0.29 0.51 0.76 0.94 1.01 1.03 1.03 1.15 1.34 1.39 1.36 1.31 1.23 1.06 0.76 0.53 0.44 0.40 0.40 0.42 0.40 0.36 0.34 0.37 0.40 0.37 0.33 0.30 0.31 0.36 0.41", "LAK, whole hole": "0.00 0.00 0.00 0.00 0.00 0.00 0.00 0.01 0.04 0.11 0.33 0.70 1.03 1.19 1.14 1.02 0.95 0.95 1.06 1.10 1.04 0.88 0.75 0.65 0.50 0.36 0.29 0.27 0.26 0.29 0.31 0.31 0.28 0.28 0.31 0.32 0.30 0.28 0.27 0.29 0.34"}, "peaks_in_eV_(and_Mb)": {"r²SCAN, whole hole": "534.6 (1.26), 537.4 (1.19), 543.1 (0.32), 545.3 (0.34)", "r²SCAN, half a hole": "537.4 (1.39), 545.0 (0.40)", "LAK, whole hole": "534.6 (1.19), 537.4 (1.10), 543.2 (0.32), 545.3 (0.32)"}, "edge_eV": {"r²SCAN, whole hole": 532.9, "r²SCAN, half a hole": 532.9, "LAK, whole hole": 532.87}, "mean_energy_eV": {"r²SCAN, whole hole": 538.36, "r²SCAN, half a hole": 538.82, "LAK, whole hole": 538.36}}, "change_from_the_perfect_film_eV": {"edge": {"r²SCAN, whole hole": 0.09, "r²SCAN, half a hole": 0.12, "LAK, whole hole": 0.1}, "mean energy": {"r²SCAN, whole hole": -0.49, "r²SCAN, half a hole": -0.49, "LAK, whole hole": -0.5}}, "run_times": ["r²SCAN ground state, with core levels and field gradients, in VASP, 2 runs (167 to 168 atoms): 647 to 820 s each on 16 vCPUs (Intel Xeon).", "r²SCAN single point with a core hole, and its absorption at that density, in VASP, 2 runs (167 to 168 atoms): 1,968 to 2,928 s each on 16 vCPUs (AMD EPYC, Intel Xeon).", "r²SCAN single point with half a core hole, and its absorption at that density, in VASP, 2 runs (167 to 168 atoms): 1,927 to 2,402 s each on 16 vCPUs (AMD EPYC).", "LAK single point with a core hole, and its absorption at that density, in VASP, 2 runs (167 to 168 atoms): 1,668 to 1,943 s each on 16 vCPUs (AMD EPYC, Intel Xeon).", "LAK ground state, with core levels and field gradients, in VASP, 2 runs (167 to 168 atoms): 602 to 783 s each on 16 vCPUs (AMD EPYC, Intel Xeon)."]}